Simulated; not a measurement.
{"formula": "In3Te3I", "space_group": "Pnma", "property": "band gap", "method": {"name": "HSE06, without phonons or spin–orbit coupling, but for the values that name the coupling", "program": "dft", "known_error": "In our tests on 150 semiconductors to which it gave 1 to 4 eV, HSE06 missed the measured gap by 0.3 eV on average, and was up to about 1 eV too narrow in ionic ones."}, "notes": ["HSE06's band edges were sought on its k-mesh, at points where the ground state's bands lie at or near their edges, and where its own levels pointed to a narrower gap. So a place that symmetry doesn't fix is usually taken from those bands, and is only rough.", "The change that spin–orbit coupling makes to the gap is from HSE06 made self-consistent with it.", "HSE06's band edges weren't searched for again with the coupling, so its gap with that may really be narrower.", "In our tests on 16 gaps under 4 eV, HSE06 with the coupling was 0.2 eV narrower than measured on average, and it can be 1 eV narrower in an ionic crystal.", "Coordinates of k are in the reciprocal axes of the conventional cell."], "caution": "The crystal's structure or ground state is in some doubt; see the notes after the results.", "values": {"band_gap_eV": 1.96, "gap_type": "indirect", "valence_top_at": "near k = (0.5, 0.07, 0.5)", "conduction_bottom_at": "Γ", "least_direct_gap_eV": 2.01, "least_direct_gap_at": "Γ", "band_gap_with_spin_orbit_eV": 1.83, "least_direct_gap_with_spin_orbit_eV": 1.92}, "structure": {"cell": {"a": 11.728, "b": 4.323, "c": 20.118}, "sites": [["In", "4c", 0.0554, 0.25, 0.1055], ["In", "4c", 0.1528, 0.25, 0.6326], ["In", "4c", 0.1793, 0.25, 0.9872], ["Te", "4c", 0.0891, 0.25, 0.8565], ["Te", "4c", 0.1598, 0.25, 0.4929], ["Te", "4c", 0.2404, 0.25, 0.1983], ["I", "4c", 0.4303, 0.25, 0.8273]], "relaxed_in": "r²SCAN+rVV10", "starting_structure": "a measured one from the Crystallography Open Database"}, "ground_state": {"method": "r²SCAN+rVV10", "program": "dft", "energy_above_hull_meV_per_atom": 0, "band_gap_eV": 1.6, "band_gap_with_spin_orbit_eV": 1.49, "magnetic_order": "none"}, "notes_on_the_results": {"notes": ["The remaining notes are on the crystal's structure and ground state.", "The ground state's band edges weren't searched for again with spin–orbit coupling, so its gap with that may be too wide."]}, "run_times": {"this_property": ["HSE06 single point with band energies, 2 runs (28 atoms, 6 k-points): 36 s (bands at 2 k-points) and 43 s (bands at 6 k-points) on 32 vCPUs (Intel Xeon).", "HSE06+SOC single point with band energies (28 atoms, 6 k-points, bands at 2 k-points): 3.9 min on 32 vCPUs (Intel Xeon).", "Together these used 2.8 vCPU-hours."]}}